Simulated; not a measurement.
{"property": "energy of a planar fault", "host": "GaN", "host_structure": "wurtzite", "fault": "inversion domain boundary of the type IDB* on (1 0 -1 0)", "series": ["The inversion domain boundary of the type IDB* on (1 0 -1 0) in wurtzite crystals", "Planar faults in wurtzite GaN"], "definition": "The energy is the excess over the perfect crystal, for each unit of the fault's area. The two elements change places across the boundary, and one side is shifted by c/2, so that as built no like atoms bond.", "method": "r²SCAN, with plane waves and PAW, in a periodic cell of 88 atoms with no vacuum, and two boundaries in its 61 Å. The learned potential PET-MAD relaxed 4 shaken starts, and 4 in cells doubled in the plane. r²SCAN relaxed the ideal structure, the potential's lowest and a shake of the best, with the atoms and the cell's third vector free. No atom was added or removed. The plane waves faded out smoothly about a cutoff of 510 eV, with Gaussian smearing of 0.01 eV, and energies are taken to zero width. It was relaxed on 9×5×1 k-points, and its energy is on 14×9×1. The DFT code's search for lower electronic states ran on each final structure, and included magnetic ones. HSE06, PBEsol and LDA repeated it as single points on r²SCAN's structures, at 480, 480 and 480 eV. The structures were scaled by 1.000 for PBEsol and 0.991 for LDA, which brings the pure host to that functional's own volume. HSE06 took the coarser mesh, and its energies add r²SCAN's change from that to the finer one. TASK gave band edges alone. There is no spin–orbit coupling, and no vibration or temperature. Neighbours are listed out to 2.37 Å, or to 1.22 times the nearest one's distance if that is more.", "known_errors": "Boundaries of this sort haven't been checked against measurements. Cells half as long again moved 14 faults' energies by 1.2 mJ/m² (0.5%) on average, and at most by 9 (2.5%). A search with about three times the starts changed none of 19 boundaries drawn at random.", "fault_energy_mJ_per_m2": {"r2SCAN": 323, "HSE06": 308, "PBEsol": 321, "LDA": 351}, "agreement": "The methods agree on the sign. They span 43, or 13% of their mean size.", "band_edges": {"about": "These are one-electron levels of the repeated cell, with no exciton. Each shift is from the perfect crystal's edge, aligned by the atoms' potentials midway between faults, and a narrowing over the gap means that the bands overlap. r²SCAN looked for the edges at the crystal's valleys and along lines of the plane's zone, and the other functionals took its best k-points, which are in the cell's first two reciprocal vectors. A share is a level's within 4 Å of a fault's middle, where 27% of the atoms lie. A level that the fault binds weakly or repels depends on the faults' spacing. A shift away from the gap comes from the repetition, and a lone fault has none. Against 12 measured falls of an exciton's energy at stacking faults, HSE06's narrowing had a median error of 23% (0.03 eV). It was within 15% for six of seven faults in 4H-SiC and 78% too large for the (4,1) fault, and 31 to 52% too small in GaN, ZnO and GaAs. Other boundaries' levels weren't checked. Cells half as long again moved five narrowings by 0.02 eV (14%) on average, and more than doubled 3C-SiC's, which is polar.", "HSE06": {"perfect_gap_eV": 3.214, "narrowing_eV": -0.001, "last_filled_level": {"shift_eV": 0.011, "share_near_a_fault": 0.56, "k_in_the_plane": [0.0, 0.0]}, "first_empty_level": {"shift_eV": 0.013, "share_near_a_fault": 0.25, "k_in_the_plane": [0.0, 0.0]}}, "r2SCAN": {"perfect_gap_eV": 2.367, "narrowing_eV": 0.001, "last_filled_level": {"shift_eV": 0.014, "share_near_a_fault": 0.57, "k_in_the_plane": [0.0, 0.0]}, "first_empty_level": {"shift_eV": 0.013, "share_near_a_fault": 0.25, "k_in_the_plane": [0.0, 0.0]}}, "TASK": {"perfect_gap_eV": 3.11, "narrowing_eV": 0.007, "last_filled_level": {"shift_eV": 0.023, "share_near_a_fault": 0.6, "k_in_the_plane": [0.0, 0.0]}, "first_empty_level": {"shift_eV": 0.017, "share_near_a_fault": 0.25, "k_in_the_plane": [0.0, 0.0]}}, "agreement_on_the_narrowing": "Every method is within 0.01 of zero."}, "at_the_fault_r2SCAN": {"energy_for_each_cell_of_the_plane_meV": 332.7, "area_of_that_cell_ang2": 16.51, "on_the_coarser_mesh_mJ_per_m2": 323, "expansion_along_the_normal_ang": 0.044, "nearest_inequivalent_atoms": [{"element": "N", "height_ang": -4.62, "neighbours_ang": "3 Ga at 1.945, 1 Ga at 1.955", "bader_charge_e": -1.67}, {"element": "Ga", "height_ang": -4.61, "neighbours_ang": "3 N at 1.945, 1 N at 1.955", "bader_charge_e": 1.67}, {"element": "Ga", "height_ang": -3.71, "neighbours_ang": "2 N at 1.944, 2 N at 1.952", "bader_charge_e": 1.67}, {"element": "N", "height_ang": -3.7, "neighbours_ang": "2 Ga at 1.944, 2 Ga at 1.952", "bader_charge_e": -1.67}, {"element": "N", "height_ang": -1.87, "neighbours_ang": "2 Ga at 1.928, 1 Ga at 1.945, 1 Ga at 1.953", "bader_charge_e": -1.67}, {"element": "Ga", "height_ang": -1.85, "neighbours_ang": "2 N at 1.925, 1 N at 1.945, 1 N at 1.954", "bader_charge_e": 1.68}, {"element": "Ga", "height_ang": -0.98, "neighbours_ang": "2 N at 1.928, 1 N at 1.948, 1 N at 1.982", "bader_charge_e": 1.67}, {"element": "N", "height_ang": -0.97, "neighbours_ang": "2 Ga at 1.925, 1 Ga at 1.948, 1 Ga at 1.982", "bader_charge_e": -1.68}]}, "starts_on_the_coarser_mesh_r2SCAN": [{"start": "the ideal structure", "atoms": 88, "energy_mJ_per_m2": 323, "sideways_move_from_the_ideal_ang": 0.08, "ended": "as the one given"}, {"start": "the potential's lowest", "atoms": 88, "energy_mJ_per_m2": 323, "sideways_move_from_the_ideal_ang": 0.07}, {"start": "a shake of the best", "atoms": 88, "energy_mJ_per_m2": 323, "sideways_move_from_the_ideal_ang": 0.07}], "perfect_crystal_r2SCAN": {"space_group": "P6_3mc (186)", "unstrained_cell_to_which_the_indices_refer": {"a_ang": 3.184, "b_ang": 3.184, "c_ang": 5.184, "alpha": 90.0, "beta": 90.0, "gamma": 120.0}, "bulk_modulus_at_fixed_shape_and_sites_GPa": 197, "unstrained_gap_eV": 2.37, "atoms": [{"element": "Ga", "neighbours_ang": "3 N at 1.946, 1 N at 1.953", "bader_charge_e": 1.67}, {"element": "N", "neighbours_ang": "3 Ga at 1.946, 1 Ga at 1.953", "bader_charge_e": -1.67}]}, "structure_r2SCAN": {"space_group": "Pnnm (58)", "cell_ang": [[3.184, 0.0, 0.0], [0.0, 5.184, 0.0], [0.0, 0.0, 60.746]], "atoms_ang": ["Ga 0.000 -0.038 0.873", "N 0.000 3.193 0.873", "Ga 1.592 2.554 1.792", "N 1.592 0.600 1.792", "Ga 1.592 -0.038 3.630", "N 1.592 3.193 3.630", "Ga 0.000 2.554 4.549", "N 0.000 0.600 4.549", "Ga 0.000 -0.038 6.387", "N 0.000 3.193 6.387", "Ga 1.592 2.553 7.305", "N 1.592 0.600 7.306", "Ga 1.592 -0.036 9.147", "N 1.592 3.193 9.144", "Ga 0.000 2.550 10.055", "N 0.000 0.600 10.064", "Ga 0.000 -0.037 11.911", "N 0.000 3.202 11.896", "Ga 1.592 2.572 12.784", "N 1.592 0.590 12.793", "N 1.592 2.639 14.730", "Ga 1.592 0.658 14.739", "N 0.000 0.028 15.627", "Ga 0.000 3.267 15.612", "N 0.000 2.630 17.460", "Ga 0.000 0.680 17.468", "N 1.592 0.037 18.380", "Ga 1.592 3.266 18.377", "N 1.592 2.630 20.217", "Ga 1.592 0.677 20.219", "N 0.000 0.037 21.136", "Ga 0.000 3.268 21.136", "N 0.000 2.630 22.974", "Ga 0.000 0.676 22.974", "N 1.592 0.037 23.893", "Ga 1.592 3.268 23.893", "N 1.592 2.629 25.732", "Ga 1.592 0.676 25.731", "N 0.000 0.037 26.650", "Ga 0.000 3.268 26.651", "N 0.000 2.629 28.489", "Ga 0.000 0.676 28.488", "N 1.592 0.037 29.407", "Ga 1.592 3.268 29.408", "N 1.592 2.629 31.246", "Ga 1.592 0.676 31.246", "N 0.000 0.037 32.165", "Ga 0.000 3.268 32.165", "N 0.000 2.629 34.003", "Ga 0.000 0.676 34.003", "N 1.592 0.037 34.922", "Ga 1.592 3.268 34.922", "N 1.592 2.629 36.760", "Ga 1.592 0.676 36.760", "N 0.000 0.038 37.679", "Ga 0.000 3.269 37.678", "N 0.000 2.629 39.517", "Ga 0.000 0.674 39.520", "N 1.592 0.038 40.437", "Ga 1.592 3.272 40.428", "N 1.592 2.620 42.269", "Ga 1.592 0.675 42.284", "N 0.000 0.047 43.166", "Ga 0.000 3.250 43.157", "Ga 0.000 -0.020 45.112", "N 0.000 3.183 45.103", "Ga 1.592 2.555 45.985", "N 1.592 0.610 46.000", "Ga 1.592 -0.042 47.841", "N 1.592 3.192 47.833", "Ga 0.000 2.556 48.749", "N 0.000 0.601 48.752", "Ga 0.000 -0.039 50.591", "N 0.000 3.192 50.590", "Ga 1.592 2.554 51.509", "N 1.592 0.601 51.509", "Ga 1.592 -0.039 53.347", "N 1.592 3.192 53.347", "Ga 0.000 2.554 54.266", "N 0.000 0.600 54.266", "Ga 0.000 -0.038 56.104", "N 0.000 3.193 56.105", "Ga 1.592 2.554 57.024", "N 1.592 0.600 57.023", "Ga 1.592 -0.038 58.861", "N 1.592 3.193 58.862", "Ga 0.000 2.554 59.781", "N 0.000 0.600 59.780"]}, "run_times": ["r²SCAN relaxation of the perfect crystal, in the DFT code (4 atoms): 12 s on 8 vCPUs (AMD EPYC).", "a search of a boundary's structures on the learned potential PET-MAD (88 atoms): 112 s on 16 vCPUs (AMD EPYC).", "r²SCAN relaxation of a fault, with single points of it and of the perfect crystal, in the DFT code, in which at least one calculation stopped for want of memory (88 atoms): 1,019 s on 16 vCPUs (AMD EPYC).", "HSE06 single points on r²SCAN's structures, in the DFT code (88 atoms): 60 s on one H200.", "PBEsol search for the perfect crystal's volume, in the DFT code (4 atoms): 4 s on 8 vCPUs (AMD EPYC).", "PBEsol single points on r²SCAN's structures, in the DFT code (88 atoms): 42 s on 32 vCPUs (AMD EPYC).", "PBEsol single points on r²SCAN's structures, in the DFT code (88 atoms): 115 s on 16 vCPUs (AMD EPYC).", "LDA search for the perfect crystal's volume, in the DFT code (4 atoms): 4 s on 8 vCPUs (AMD EPYC).", "LDA single points on r²SCAN's structures, in the DFT code (88 atoms): 44 s on 32 vCPUs (AMD EPYC).", "LDA single points on r²SCAN's structures, in the DFT code (88 atoms): 155 s on 16 vCPUs (AMD EPYC).", "TASK single points on r²SCAN's structures, in the DFT code, 2 runs (88 atoms): 106 to 200 s each on 16 vCPUs (AMD EPYC)."]}